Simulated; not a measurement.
{"formula": "Tl3Pu2ZrTe6", "space_group": "C2/m", "property": "magnetic ground state among collinear orders", "method": {"name": "r²SCAN+rVV10", "program": "dft", "known_error": "On compounds of Ce, Yb and the actinides in our tests, it told rightly whether a magnet has a net moment or is an antiferromagnet in 29 of 41, and gave moments to 30 of 43 that have no magnetic order."}, "notes": ["The moments are spins alone, and a site's is that within a sphere whose radius is about 0.4 of its atom's shortest bond.", "A label such as Te1 counts that element's sites, in the structure's order.", "The values with spin–orbit coupling rest on a further run, with no atom moved and the spins started along c. All the others leave it out. A small change in an actinide's spin doesn't show that the coupling matters little.", "A partly filled 5f shell has several states in r²SCAN, and a calculation can end in one that is up to 0.1 eV per atom above the lowest, with another gap and another ranking of the magnetic orders. In our tests, r²SCAN's volumes for metals with moments on plutonium ran from 6% too small to 10% too large.", "The moments on plutonium are the spins alone, without the orbital moment, which opposes the spin and is usually as large or larger. The real moments on plutonium, and their order, may be quite different, and in many such metals they vanish. With five 5f electrons plutonium's real moment is about 1 μB at most, and with six it is zero, so a larger spin here doesn't mean a larger real moment."], "caution": "Some of these results are doubtful; see the notes after them.", "structure": {"cell": {"a": 7.592, "b": 13.257, "c": 8.478, "beta": 107.7}, "sites": [["Tl", "2a", 0, 0, 0], ["Tl", "4g", 0, 0.3268, 0], ["Pu", "4h", 0, 0.1642, 0.5], ["Zr", "2d", 0, 0.5, 0.5], ["Te", "4i", 0.26, 0, 0.722], ["Te", "8j", 0.2279, 0.343, 0.714]], "relaxed_in": "r²SCAN+rVV10", "starting_structure": "a calculated one from the Alexandria database"}, "values": {"magnetic_order": "ferromagnetic", "kind_of_order_is_decided_in_this_method": false, "net_moment_μB_per_formula_unit": 11.0, "magnetisation_T": 0.32, "site_moments_μB": {"Pu": 5.13, "Zr": 0.28, "Te1": -0.05, "Te2": -0.05}, "with_spin_orbit": {"sizes_of_spin_moments_μB": {"Pu": 4.92, "Zr": 0.33}, "net_spin_moment_μB_per_formula_unit": 10.7}, "without_it_on_the_same_k_points": {"sizes_of_spin_moments_μB": {"Pu": 5.13, "Zr": 0.28}, "net_spin_moment_μB_per_formula_unit": 11.0}, "list_of_orders": [{"order": "spins opposed in none of the Pu–Pu pairs at 4.38 Å, none at 4.43 Å and all at 8.45 Å", "energy_meV_per_magnetic_atom": -1.5}, {"order": "parallel spins", "energy_meV_per_magnetic_atom": 0}, {"order": "spins opposed in all of the Pu–Pu pairs at 4.38 Å, half at 4.43 Å and half at 8.45 Å", "energy_meV_per_magnetic_atom": 3.0}, {"order": "spins opposed in none of the Pu–Pu pairs at 4.38 Å, all at 4.43 Å and none at 8.45 Å", "energy_meV_per_magnetic_atom": 15.6}]}, "ground_state": {"method": "r²SCAN+rVV10", "program": "dft", "energy_above_hull_meV_per_atom": 12}, "notes_on_the_results": {"notes": ["By their coarse meshes of k-points, the list's energies can be several meV off.", "The magnetic order is undecided, since an order that lay near or below parallel spins in rougher runs has no final run on this structure. The values are for the lowest that has one.", "This is the lowest state found from 11 collinear starts. The list's distances and energies, per Pu, are from rougher runs with fewer k-points, on the structure to which parallel spins first relaxed. With the two compared states relaxed and with the full k-points, the best other state (spins opposed in all of the pairs at 4.38 Å, half at 4.43 Å and half at 8.45 Å) lies 6.9 meV per Pu higher. The list leaves out further states, from +18.5 up.", "Parallel spins gain 11.0 meV per Pu by a distortion that changes the crystal's symmetry, to which an opposed order led. Much of that gain may come from another filling of the f orbitals, and not from the atoms' moves.", "A distortion to a lower symmetry strains the crystal by up to 1.1% and shifts atoms by up to 0.02 Å, which is averaged out in the structure that is given. Before that averaging, Pu has 6 Te at 3.12 to 3.17 Å.", "Another order, which lay 1.5 meV per Pu below parallel spins in the rougher runs, has no final run on this state's structure. So their lead may be smaller.", "In r²SCAN+rVV10, a gap as narrow as this crystal's is often half the real one, or less."]}}